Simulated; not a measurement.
{"formula": "SrLaInO4", "space_group": "Pca2_1", "property": "piezoelectric response", "method": {"name": "r²SCAN, from the Berry phases and stresses of strained cells, the Born charges and the vibrations at Γ, at 0 K", "program": "dft", "known_error": "In our tests of r²SCAN on three crystals like wurtzite, d₃₃ was 2 to 20% from the measured one, and a soft crystal's coefficients, or those whose electrons' and atoms' parts largely cancel, can be much further off."}, "notes": ["The coefficients are the independent ones of one domain, in Voigt's notation, with x along a and y in the plane of a and b. e is for a held strain, and d for a free crystal. Both change sign in the inverted crystal.", "The remaining notes are on the crystal's structure and ground state.", "The gap in r²SCAN is typically 20 to 30% too narrow, by our tests."], "structure": {"cell": {"a": 12.557, "b": 5.945, "c": 5.86}, "sites": [["Sr", "4a", 0.1477, 0.2067, 0], ["La", "4a", 0.146, 0.6932, 0.4808], ["In", "4a", 0.0005, 0.2461, 0.4895], ["O", "4a", 0.0281, 0.46, 0.7804], ["O", "4a", 0.0324, 0.9511, 0.69], ["O", "4a", 0.1696, 0.3008, 0.4138], ["O", "4a", 0.1744, 0.7756, 0.0823]], "relaxed_in": "r²SCAN", "starting_structure": "a calculated one from the Materials Project"}, "values": {"largest_longitudinal_e_C_per_m2": 0.3, "largest_longitudinal_d_pC_per_N": 2.0, "largest_shear_d_pC_per_N": 5.3, "size_of_hydrostatic_d_pC_per_N": 1.6, "largest_longitudinal_g_mV_m_per_N": 12.6, "largest_thickness_coupling_k2_percent": 0.3, "largest_shear_thickness_coupling_k2_percent": 0.4, "largest_clamped_film_e31f_C_per_m2": 0.44, "largest_harvesting_figure_GPa": 1.2, "e_C_per_m2": {"e15": -0.1, "e24": 0.01, "e31": -0.52, "e32": -0.07, "e33": -0.12}, "d_pC_per_N": {"d15": -1.7, "d24": 0.2, "d31": -4.0, "d32": 1.3, "d33": 1.1}, "elastic_constants_GPa": {"C11": 190, "C12": 92.3, "C13": 107, "C22": 150, "C23": 89.7, "C33": 167, "C44": 47.8, "C55": 59.4, "C66": 57.2}}, "ground_state": {"method": "r²SCAN", "program": "dft", "energy_above_hull_meV_per_atom": 35, "magnetic_order": "none"}, "notes_on_the_results": {"notes": ["The longitudinal e is largest in size along (x, y, z) = (0.77, 0.00, 0.63), at −0.30 C/m². Of that, −0.09 comes from the electrons with the atoms held, and −0.21 from the atoms' shifts.", "A plate's most nearly longitudinal thickness vibration has a coupling k² of up to 0.3%, with the plate's normal along (x, y, z) = (0.75, 0.00, 0.66). Along it, the static permittivity with the cell held is 17.8, and the stiffness against stretching is 203 GPa. A shear thickness vibration's k² is up to 0.4%, with the normal along (x, y, z) = (0.58, 0.00, 0.81). Its motion is along (x, y, z) = (0.76, 0.00, −0.65), with an e of 0.15 C/m² in size and a stiffness at zero field of 37.1 GPa. The static permittivity along that normal is 17.7.", "In a film that its substrate holds in the plane, the transverse coefficient e₃₁,f, which is the charge on its faces for a stretch in the plane, is up to 0.44 C/m² in size, with the film's normal along c. With that normal, e₃₁,f is −0.44 C/m² for a stretch along (x, y, z) = (1.00, 0.00, 0.00), against −0.01 for one across that. Of the −0.44, −0.24 comes from the electrons with the atoms held, and −0.20 from the atoms' shifts, to which the vibration at 229 cm⁻¹ (85% O, by kinetic energy) gives −0.18. The harvesting figure e₃₁,f²/ε is up to 1.2 GPa, with the normal along c, where the film's relative permittivity is 17.6.", "In size, the largest longitudinal d is 2.0 pC/N, along (x, y, z) = (0.85, 0.00, 0.53). The largest voltage coefficient g of a plate with electrodes on its faces, which is d over the free crystal's permittivity, both along its normal, is 12.6 mV m/N, along (x, y, z) = (0.85, 0.00, 0.53). The largest shear coefficient of any cut is 5.3 pC/N in size, with the field along c, and the shear in the plane normal to the field. The hydrostatic coefficient, which is the polarisation that an equal pressure on all sides gives, is 1.6 pC/N in size. For a field along the polar axis, in whichever sense gives the larger result, the least of the three principal strain coefficients is −1.3 pC/N."]}, "run_times": {"this_property": ["r²SCAN DFPT Γ-point phonons, permittivity and Born charges with their ground state (28 atoms, 24 k-points, further k-points of its own for the field's response): 7.1 min on 4 vCPUs (Intel Xeon 6975P-C).", "r²SCAN single point with Berry-phase polarisation (28 atoms, 50 k-points): 76 s on 4 vCPUs (Intel Xeon).", "r²SCAN single point with Berry-phase polarisation, 6 runs (28 atoms, 50 k-points): 17 to 24 s each on 16 vCPUs (Intel Xeon), summing to 2.0 min.", "Together these used 65 vCPU-minutes."]}}